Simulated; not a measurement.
{"formula": "Cs3Cu2MnBr9", "space_group": "P-3m1", "property": "relaxed structure and formation energy", "method": {"name": "r²SCAN+U+rVV10 (U = 1.7 eV on Mn)", "program": "dft", "known_error": "On oxides and halides with a U in our tests, it missed measured formation enthalpies by 0.03 eV per atom and volumes by 2% on average. Its competing phases and elements may have used any of our builds. Put on one zero, their energies agreed within 0.13 meV per atom in nine of ten, but about one magnetic run in fifty ended in another state."}, "notes": ["A learned potential took the relaxation's first steps, and DFT finished it. No distortion of lower symmetry was looked for, except any that an order of spins or orbitals brings, so the crystal may be unstable against one.", "The hull is built from a list of measured and predicted phases of these elements, in the same method. Most of those were relaxed by a learned potential and then loosely by DFT, which in a few left the potential's cell as it was.", "The energies of the metals with a U, and of O₂, F₂ and Cl₂, each have a shift that is fitted to measured formation enthalpies.", "The states at the Fermi level are averaged over about 0.1 eV.", "A label such as Cs1 counts that element's sites, in the structure's order.", "The formation energy is relative to bcc Cs, fcc Cu, Mn's fitted energy and solid Br₂.", "Our list of phases has no other structure of this formula, so none was compared.", "r²SCAN binds monovalent Cu in halides too weakly against divalent Cu and the metal, by 0.3 to 0.5 eV for each Cu atom in our tests against measurement. So it makes the real CuCl, CuBr and CuI unstable, and halides with less Cu too stable.", "r²SCAN+U+rVV10 can choose the wrong magnetic order, or give one to a crystal that really has none."], "caution": "Some of these results are doubtful; see the notes after them.", "values": {"formation_energy_eV_per_atom": -1.261, "energy_above_hull_meV_per_atom": 32, "band_gap_eV": 0.0, "states_at_fermi_level_per_eV_per_atom": 0.19, "unenhanced_sommerfeld_coefficient_mJ_per_K2_per_mol_of_atoms": 0.44, "density_g_per_cm3": 5.02, "volume_Å3_per_atom": 28.65, "magnetic_order": "ferrimagnetic", "kind_of_order_is_decided_in_this_method": true, "net_moment_μB_per_formula_unit": 3.0, "dimensions_of_bonding": 3, "is_polar": false, "nearest_neighbours_Å": {"Cu–Br": 2.58, "Mn–Br": 2.65, "Cs–Br": 3.69}, "neighbours": {"Cs1": "12 Br at 3.70 Å [CsBr₁₂ cuboctahedron]", "Cs2": "12 Br (3 at 3.69, 6 at 3.70 and 3 at 3.71 Å) [CsBr₁₂ cuboctahedron]", "Cu": "6 Br (3 at 2.58 and 3 at 2.62 Å) [CuBr₆ octahedron]", "Mn": "6 Br at 2.65 Å [MnBr₆ octahedron]", "Br1": "2 Cu at 2.58 Å (180° apart) and 4 Cs (2 at 3.69 and 2 at 3.70 Å)", "Br2": "1 Cu at 2.62 Å, 1 Mn at 2.65 Å (Cu–Br–Mn 179°) and 4 Cs (3 at 3.70 and 1 at 3.71 Å)"}, "lowest_mixture_of_other_formulas": [{"formula": "CsCuBr3", "space_group": "I4/mmm", "share_of_atoms": 0.667, "formation_energy_eV_per_atom": -1.117, "structure_is_by_analogy": true}, {"formula": "CsMnBr3", "space_group": "P6_3/mmc", "share_of_atoms": 0.333, "formation_energy_eV_per_atom": -1.643, "structure_is_from": "the Materials Project"}], "energy_above_that_mixture_meV_per_atom": 32}, "structure": {"cell": {"a": 7.403, "c": 9.053}, "sites": [["Cs", "1a", 0, 0, 0], ["Cs", "2d", "1/3", "2/3", 0.3317], ["Cu", "2d", "1/3", "2/3", 0.8406], ["Mn", "1b", 0, 0, 0.5], ["Br", "3e", 0.5, 0, 0], ["Br", "6i", 0.1684, 0.8316, 0.6688]], "relaxed_in": "r²SCAN+U+rVV10 (U = 1.7 eV on Mn)", "before_relaxation": {"source": "a calculated one from the Alexandria database", "space_group": "P-3m1", "cell": {"a": 7.517, "c": 9.209}, "sites": [["Cs", "1a", 0, 0, 0], ["Cs", "2d", "1/3", "2/3", 0.3312], ["Cu", "2d", "1/3", "2/3", 0.8475], ["Mn", "1b", 0, 0, 0.5], ["Br", "3e", 0.5, 0, 0], ["Br", "6i", 0.1642, 0.8358, 0.6631]]}}, "notes_on_the_results": {"notes": ["Through its 6 Br, Cu shares corners with 3 Cu (Cu–Br–Cu 180°) and 3 Mn. Through its 6 Br, Mn shares corners with 6 Cu. That count leaves out Cs.", "Occupations of the d shells' natural orbitals, out of 1 for each spin, with U = 1.7 eV on Mn: Mn, majority 1.00 × 3, 0.95 × 2 and minority 0.12 × 2, 0.03 × 3.", "The electrons with a U may settle in several states, and this is the lowest that a search found in this cell.", "Its Fermi level lies about 1.0 eV below a gap of about 1.2 eV, with 2 holes between them for every 15 atoms.", "The crystal comes out as a metal with its U, which suits insulators: a U favours moments, and an order of charges or orbitals that would open a gap can be missed."]}, "run_times": {"relaxation_and_ground_state": ["The learned potential PET-OMat, first guess at the structure, which DFT may not use (15 atoms): 8 s on 4 vCPUs (Intel Xeon).", "r²SCAN+U+rVV10 single point, 4 runs (15 atoms, 18 k-points, spin-polarised): from 11 s (light settings) to 24 s on 4 vCPUs (Intel Xeon), summing to 76 s.", "r²SCAN+U+rVV10 single point, 17 runs (spin-polarised): from 8 s (15 atoms, 100 k-points, light settings) to 2.7 min (60 atoms, 96 k-points) on 16 vCPUs (Intel Xeon), summing to 12 min.", "r²SCAN+U+rVV10 search for the lowest filling of the orbitals, 2 runs (15 atoms, 9 k-points, spin-polarised, light settings): 27 to 57 s each on 4 vCPUs (Intel Xeon).", "r²SCAN+U+rVV10 relaxation (15 atoms, 100 k-points, spin-polarised, 5 steps): 29 s on 16 vCPUs (Intel Xeon).", "r²SCAN+U+rVV10 single point with band energies, 2 runs (15 atoms, 384 k-points, spin-polarised): 27 s (bands at 6 k-points) and 59 s (bands at 74 k-points) on 16 vCPUs (Intel Xeon).", "Together these used 3.8 vCPU-hours."]}}